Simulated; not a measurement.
{"formula": "Ti2In5", "space_group": "P4/mbm", "property": "electron–phonon coupling and superconductivity", "method": {"name": "An attempt at harmonic phonons and their coupling to the electrons by linear response in r²SCAN, without spin–orbit coupling, and then at the isotropic Eliashberg equations, with an assumed μ* of 0.13, the conventional value (arXiv:cond-mat/9604124), which we take at the phonons' root mean square energy", "program": "dft", "known_error": "In our tests on 39 superconductors it gave 0.3 to 5.5 times the measured transition temperature, and typically 1.3 times, on 20 its λ was typically 1.5 times the value inferred from experiment, and a few metals that hardly superconduct, or don't, got transitions of up to 12 K."}, "notes": ["The remaining notes are on the crystal's structure and ground state.", "r²SCAN can give a metal moments that are too large, or that the real one lacks, and can choose the wrong order."], "caution": "Some of these results are doubtful; see the notes after them.", "values": {"electron_phonon_coupling_lambda": null, "superconducting_temperature_K": null}, "structure": {"cell": {"a": 10.025, "c": 3.004}, "sites": [["Ti", "4g", 0.1796, 0.6796, 0], ["In", "2c", 0, 0.5, 0.5], ["In", "8j", 0.0641, 0.207, 0.5]], "relaxed_in": "r²SCAN", "starting_structure": "a measured one from the Crystallography Open Database"}, "ground_state": {"method": "r²SCAN", "program": "dft", "energy_above_hull_meV_per_atom": 0, "magnetic_order": "antiferromagnetic"}, "notes_on_the_results": {"notes": ["No value is given. The ground state has moments, which a run in PBEsol didn't keep, and this calculation is of the crystal without them.", "The run's numbers follow all the same. They may be far off.", "The DFT code relaxed the crystal again in r²SCAN, where its volume is 0.4% smaller. Linear response gave its harmonic phonons and their coupling to the electrons, on a mesh that stands for a supercell 12 Å wide. The electrons' smearing of 0.4 eV, with which the phonons were calculated, can hide a weak charge-density wave. For the sums over the Fermi surface, the phonons and their coupling were interpolated onto a much denser mesh.", "Coupling: λ = 0.23, with 0.57 states per eV per atom at r²SCAN's Fermi level. The phonons that couple have a logarithmic mean of 17.2 meV and a root mean square of 20.3 meV, so λ⟨ω²⟩ = 96 meV². That product goes inversely as the mass of the atoms that move, so it weighs light atoms most, and compares the strength of scattering only between crystals of like masses. The highest phonon is 30.9 meV.", "Phonons under 18.7 meV give half of λ. By wavevector, the 31% of the zone that couples most strongly gives half. The three lowest of the 42 branches give 7%. By the atoms that move, Ti gives 0.11 and In gives 0.13.", "Transition: the isotropic Eliashberg equations give none down to 0.1 K with an assumed repulsion of μ* = 0.13, or even 0.10.", "The coupling makes the electrons 1 + λ = 1.23 times as heavy, and with that their heat capacity over the temperature is γ = 11.56 mJ/(mol K²) per formula unit. The bands alone give a plasma energy of E = 3.0 eV and a Fermi speed of v = 0.36 × 10⁶ m/s, in the mean over directions. With no isotropic transition, no gap, penetration depth or coherence length is given.", "With an eighth of the points on the mesh for the Fermi surface, λ comes out within 1%. The full mesh's density of states is within 3% of the converged one. The phonons' own mesh wasn't refined. At q = (0.5, 0, 0), q = (0.5, 0, 0.5), q = (0.5, 0.5, 0) and q = (0.5, 0.5, 0.5) in the reciprocal axes of the cell that is given, where a distortion would double the primitive cell, the phonons are merely interpolated, so an instability there could be missed."]}, "run_times": {"this_property": ["r²SCAN single point, 2 runs (14 atoms): 9 s (32 k-points) and 23 s (288 k-points) on 4 vCPUs (AMD EPYC).", "r²SCAN relaxation (14 atoms, 126 k-points, 4 steps): 9 s on 16 vCPUs (AMD EPYC).", "r²SCAN DFPT electron–phonon coupling with its ground state, Boltzmann resistivity and Eliashberg equations (14 atoms, 108 k-points, 4-point q-mesh, 2,048-point fine k- and q-mesh): 95 min on 60 vCPUs (Intel Xeon).", "Together these used 95 vCPU-hours."]}}